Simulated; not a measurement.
{"formula": "Pb7Sb8S19", "space_group": "C2/c", "property": "Mössbauer parameters", "of": {"nucleus": "121Sb"}, "method": {"name": "r²SCAN+rVV10", "program": "dft", "known_error": "In our tests its isomer shifts missed 16 measured ones by 0.5 mm/s on average, and its quadrupole couplings missed 83 measured ones of various elements, three of them Sb's, by 10% in the median."}, "notes": ["The parameters are for atoms at rest. Velocities are for the γ ray of 37.13 keV. The coupling is eQVzz, for the ground level's tabulated quadrupole moment Q of −543 mb (Stone, IAEA, INDC(NDS)-0833, 2021). A site's number counts its element's sites in the structure's order.", "The isomer shift is against InSb, from the density at the nucleus by a straight line that is fitted to the measured shifts of 16 sites. In our tests that line put InSb itself at +0.47 mm/s, and not at zero. How well it ranks similar crystals hasn't been tested.", "Spin–orbit coupling is left out, which can move the gradients at and beside Pb and Sb. In our tests it moved some heavy elements' by next to nothing, and Bi's in Bi₂Se₃ by over half."], "caution": "The crystal's structure or ground state is in some doubt; see the notes after the results.", "values": {"sites": {"Sb1": {"isomer_shift_mm_per_s": -3.57, "quadrupole_coupling_mm_per_s": 11.5, "Vzz_1e21_V_per_m2": -26.2, "asymmetry": 0.47, "Vzz_axis": "at 47° to its shortest bond (to S)"}, "Sb2": {"isomer_shift_mm_per_s": -5.7, "quadrupole_coupling_mm_per_s": 10.78, "Vzz_1e21_V_per_m2": -24.6, "asymmetry": 0.08, "Vzz_axis": "at 16° to its shortest bond (to S)"}, "Sb3": {"isomer_shift_mm_per_s": -5.84, "quadrupole_coupling_mm_per_s": 10.14, "Vzz_1e21_V_per_m2": -23.1, "asymmetry": 0.08, "Vzz_axis": "at 18° to its shortest bond (to S)"}, "Sb4": {"isomer_shift_mm_per_s": -4.77, "quadrupole_coupling_mm_per_s": 10.6, "Vzz_1e21_V_per_m2": -24.2, "asymmetry": 0.29, "Vzz_axis": "at 34° to its shortest bond (to S)"}}, "mean_isomer_shift_mm_per_s": -4.97}, "structure": {"cell": {"a": 13.588, "b": 11.926, "c": 21.462, "beta": 91.03}, "sites": [["Pb", "4e", 0, 0.0007, 0.25], ["Pb", "8f", 0.0831, 0.3274, 0.871], ["Pb", "8f", 0.1459, 0.272, 0.0732], ["Pb", "8f", 0.1948, 0.4328, 0.6889], ["Sb", "8f", 0.0906, 0.3147, 0.3231], ["Sb", "8f", 0.1177, 0.0164, 0.9482], ["Sb", "8f", 0.1241, 0.4013, 0.5005], ["Sb", "8f", 0.1473, 0.1158, 0.6044], ["S", "4e", 0, 0.4432, 0.25], ["S", "8f", -0.0003, 0.2281, 0.9746], ["S", "8f", 0.0431, 0.4939, 0.0825], ["S", "8f", 0.0388, 0.0504, 0.1185], ["S", "8f", 0.0834, 0.2254, 0.6904], ["S", "8f", 0.1465, 0.1813, 0.2467], ["S", "8f", 0.1799, 0.1133, 0.8577], ["S", "8f", 0.2182, 0.4611, 0.3202], ["S", "8f", 0.2282, 0.159, 0.4268], ["S", "8f", 0.2253, 0.397, 0.9776]], "relaxed_in": "r²SCAN+rVV10", "starting_structure": "a measured one from the Crystallography Open Database"}, "ground_state": {"method": "r²SCAN+rVV10", "program": "dft", "energy_above_hull_meV_per_atom": 9, "magnetic_order": "none"}, "notes_on_the_results": {"notes": ["By Löwdin's projections, Sb1's valence shell holds 1.77 s and 2.50 p electrons, of which the p orbital along the axis of Vzz holds 1.01 electrons, and the two across it 0.74 each on average; Sb2's valence shell holds 1.84 s and 2.40 p electrons, of which the p orbital along the axis of Vzz holds 0.90 electrons, and the two across it 0.75 each on average; Sb4's valence shell holds 1.81 s and 2.46 p electrons, of which the p orbital along the axis of Vzz holds 0.95 electrons, and the two across it 0.75 each on average. These counts move charge from anions to cations, so they compare only between sites with like neighbours, and to about 0.03 electron. In our tests such counts followed large changes of a gradient, but not always those of about 10%. In a few test crystals an s electron was worth about −19 mm/s of shift, and a p electron +1.", "The remaining notes are on the crystal's structure and ground state.", "Spin–orbit coupling narrows the gap in r²SCAN+rVV10 little, if at all. In our tests on such compounds of Pb, Bi or Po, that gap was typically 20 to 30% narrower than HSE06's, which may itself be too wide."]}, "run_times": {"this_property": ["r²SCAN+rVV10 single point with electric field gradients (68 atoms, 30 k-points): 85 s on 16 vCPUs (Intel Xeon).", "r²SCAN+rVV10 single point (68 atoms, 30 k-points): 2.2 min on 16 vCPUs (Intel Xeon).", "Together these used 58 vCPU-minutes."]}}